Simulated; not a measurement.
{"formula": "BaSb2Te4", "space_group": "Fdd2", "property": "Mössbauer parameters", "of": {"nucleus": "121Sb"}, "method": {"name": "r²SCAN+rVV10", "program": "dft", "known_error": "In our tests its isomer shifts missed 16 measured ones by 0.5 mm/s on average, and its quadrupole couplings missed 83 measured ones of various elements, three of them Sb's, by 10% in the median."}, "notes": ["The parameters are for atoms at rest. Velocities are for the γ ray of 37.13 keV. The coupling is eQVzz, for the ground level's tabulated quadrupole moment Q of −543 mb (Stone, IAEA, INDC(NDS)-0833, 2021).", "The isomer shift is against InSb, from the density at the nucleus by a straight line that is fitted to the measured shifts of 16 sites. In our tests that line put InSb itself at +0.47 mm/s, and not at zero. How well it ranks similar crystals hasn't been tested.", "Spin–orbit coupling is left out, which can move the gradients at and beside Sb and Te. In our tests it moved some heavy elements' by next to nothing, and Bi's in Bi₂Se₃ by over half.", "The remaining notes are on the crystal's structure and ground state.", "Without spin–orbit coupling, a narrow gap in r²SCAN+rVV10 of a compound of Sb, Te, Hg or Tl can be too wide as well as too narrow.", "With spin–orbit coupling a gap in r²SCAN+rVV10 is usually too narrow, so it needn't be nearer the real one than the gap without."], "values": {"sites": {"Sb": {"isomer_shift_mm_per_s": -5.63, "quadrupole_coupling_mm_per_s": 4.97, "Vzz_1e21_V_per_m2": -11.3, "asymmetry": 0.5, "Vzz_axis": "at 52° to its shortest bond (to Te)"}}}, "structure": {"cell": {"a": 15.112, "b": 13.908, "c": 9.704}, "sites": [["Ba", "8a", 0, 0, 0], ["Sb", "16b", 0.088, 0.1237, 0.5917], ["Te", "16b", 0.0489, 0.1354, 0.3038], ["Te", "16b", 0.0998, 0.426, 0.169]], "relaxed_in": "r²SCAN+rVV10", "starting_structure": "a calculated one from the Alexandria database"}, "ground_state": {"method": "r²SCAN+rVV10", "program": "dft", "energy_above_hull_meV_per_atom": 93, "magnetic_order": "none"}, "notes_on_the_results": {"notes": ["By Löwdin's projections, Sb's valence shell holds 1.90 s and 2.71 p electrons, of which the p orbital along the axis of Vzz holds 0.98 electrons, and the two across it 0.86 each on average. These counts move charge from anions to cations, so they compare only between sites with like neighbours, and to about 0.03 electron. In our tests an imbalance of under 0.2 electron followed the gradient poorly. In a few test crystals an s electron was worth about −19 mm/s of shift, and a p electron +1."]}, "run_times": {"this_property": ["r²SCAN+rVV10 single point with electric field gradients (14 atoms, 72 k-points): 51 s on 4 vCPUs (AMD EPYC).", "r²SCAN+rVV10 single point (14 atoms, 72 k-points): 2.4 min on 4 vCPUs (Intel Xeon).", "Together these used 13 vCPU-minutes."]}}